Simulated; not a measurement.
{"formula": "Sr4SeBr6", "space_group": "P4_2/nmc", "property": "Bader charges", "method": {"name": "r²SCAN+rVV10, with Bader's analysis of the density", "program": "our DFT code", "known_error": "In our tests on over 100 crystals, our DFT code's and VASP's mean charges of an element differed by 0.01 e in the median, and by about 0.3 e at most, in perchlorates, where our DFT code's match a calculation with all the electrons."}, "notes": ["A Bader charge is not an oxidation state: in a salt it's usually smaller, and in an alloy it also counts how the atoms share the space.", "Our own script averages the atoms' charges, and gives any maximum of the density on a bond between two like atoms of a non-metal or metalloid to those atoms.", "The remaining notes are on the crystal's structure and ground state.", "The gap of a halide in r²SCAN+rVV10 is typically 25 to 35% too narrow, by our tests."], "values": {"mean_charges_e": {"Sr": 1.59, "Se": -1.47, "Br": -0.81}, "mean_basin_volumes_Å3": {"Sr": 20.0, "Se": 50.9, "Br": 40.6}}, "structure": {"origin_choice": 2, "cell": {"a": 10.194, "c": 7.323}, "sites": [["Sr", "8g", 0.25, 0.0063, 0.0604], ["Se", "2a", 0.75, 0.25, 0.75], ["Br", "4d", 0.25, 0.25, 0.3186], ["Br", "8f", 0.5396, 0.4604, 0.25]], "relaxed_in": "r²SCAN+rVV10", "starting_structure": "a calculated one from the Alexandria database"}, "ground_state": {"method": "r²SCAN+rVV10", "program": "our DFT code", "energy_above_hull_meV_per_atom": 50, "magnetic_order": "none"}, "run_times": {"this_property": ["Our DFT code, r²SCAN+rVV10 single point with Bader charges (22 atoms, 54 k-points): 8 s on 16 vCPUs (AMD EPYC)."]}}